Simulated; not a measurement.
{"formula": "Ga3AlN4", "space_group": "P-43m", "property": "surface energy and band edges", "of": {"face": "(2 1 1)", "terminations": ["Ga2N2, with GaAlN2 at 0.89 Å beneath it as cut", "GaAlN2, with Ga2N2 at 0.89 Å beneath it as cut"]}, "method": {"name": "r²SCAN on a slab", "program": "dft"}, "notes": ["The cut breaks 14.3 Ga–N (1.95 Å) and 2.0 Al–N (1.89 Å) bonds per nm², for the two new faces together.", "The slab's two sides differ, so its energy and stress are their means, and any pair of numbers is in the order of the terminations.", "The slab is bare and stoichiometric. A learned potential (PET-OMat) chose its cut.", "The remaining notes are on the crystal's structure and ground state.", "The gap in r²SCAN is typically 20 to 30% too narrow, by our tests."], "caution": "Some of these results are doubtful; see the notes after them.", "structure": {"cell": {"a": 4.466}, "sites": [["Ga", "3c", 0, 0.5, 0.5], ["Al", "1a", 0, 0, 0], ["N", "4e", 0.2447, 0.2447, 0.2447]], "relaxed_in": "r²SCAN", "starting_structure": "a calculated one from the Open Quantum Materials Database", "slab": {"atoms": 72, "thickness_A": 16.4, "surface_cell": {"a": 6.32, "b": 7.73, "gamma": 90.0}}}, "values": {"mean_surface_energy_J_per_m2": null, "ionisation_energy_eV": null, "electron_affinity_eV": null}, "ground_state": {"method": "r²SCAN", "program": "dft", "energy_above_hull_meV_per_atom": 12, "magnetic_order": "none"}, "notes_on_the_results": {"notes": ["As cut, the slab has an electric field inside, from a polar cut or from charge that passes between its sides, and it wasn't relaxed. Another termination of this face needn't have one. Such a field tilts a slab's levels, and makes its energy depend on its thickness. So its figures are unreliable, and none is given as a value.", "The remaining notes are on the crystal's structure and ground state.", "Another structure of this formula, one from the Materials Project in space group Pm, lies 8 meV per atom below the crystal."], "on_the_method": {"known_error": "None applies, since it gives no value."}}, "run_times": {"this_property": ["The learned potential PET-OMat, first guess at the structure, which DFT may not use (8 atoms): 11 s on 4 vCPUs (AMD EPYC).", "The learned potential PET-OMat, screening and relaxations of candidate slabs, 5 runs (at most 128 atoms): from 46 s (1 face) to 3.0 min (9 faces) on 16 vCPUs, summing to 8.5 min.", "r²SCAN single point, 17 runs: from 24 s (48 atoms, 20 k-points, cell with vacuum) to 6.0 min (120 atoms, 36 k-points, cell with vacuum) on 16 vCPUs (AMD EPYC), summing to 33 min.", "r²SCAN single point, 10 runs: from 6 s (8 atoms, 160 k-points) to 62 s (8 atoms, 2,106 k-points) on 4 vCPUs (AMD EPYC), summing to 4.4 min.", "r²SCAN relaxation in a fixed cell, 2 runs (12 k-points, cell with vacuum, 4 steps): 14 s (32 atoms) and 23 s (48 atoms) on 16 vCPUs (AMD EPYC).", "r²SCAN single point with band energies (48 atoms, 20 k-points, bands at 26 k-points, cell with vacuum): 48 s on 16 vCPUs (AMD EPYC).", "r²SCAN single point with band energies (8 atoms, 5×5×5 k-mesh, bands at 1 k-point): 6 s on 4 vCPUs (AMD EPYC).", "HSE06 single point (8 atoms, 5×5×5 k-mesh): 8 s on 16 vCPUs (AMD EPYC).", "HSE06 single point (32 atoms, 6 k-points, cell with vacuum): 2.6 min on 16 vCPUs (AMD EPYC).", "Together these used 13 vCPU-hours.", "These runs were for 8 cuts of its faces together."]}}